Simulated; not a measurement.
{"what": "The passage of one Ca atom through monolayer 1H-MoTe₂ with no defect.", "series": ["Metals through monolayer 1H-MoTe₂ with no defect (the metal changes)", "Ca through openings in monolayer 1H-MoTe₂ (the opening changes)", "Ca through sheets with no defect (the sheet changes)"], "method": "Plane-wave PAW DFT in our DFT code, with a smooth cutoff about 450 eV, Gaussian smearing of 0.01 eV, a dipole correction and a search for lower electronic states at each minimum and top. Structures, and every value that names no other method, are from r²SCAN+rVV10 on Γ alone, at its own lattice constant. The values of HSE06+rVV10, rev-vdW-DF2, RPBE are single points at those structures, and not their own minima or saddles. HSE06's rVV10 has our DFT code's own fitted damping. RPBE has no dispersion. Each value under energies includes the change that r²SCAN+rVV10 gave on a Γ-centred 3×3 k-mesh. The periodic cell is neutral, with one guest, and the sheet free-standing, with no substrate, metal film or field. Energies are static, with no zero-point or thermal terms, and with collinear spin and no spin–orbit coupling.", "search": "The learned potential PET-MAD-S 1.6 proposed the structures: it dropped the atom on up to ten spots of each face (or of one, where they're alike) and put it at 16 random places in the sheet, all within 2.6 Å of the cell's middle, and relaxed 14 ways through, of which 1 had its minima relaxed in DFT. The minima and tops given here were then relaxed in r²SCAN+rVV10, with every atom free and the cell fixed, the tops by a climbing elastic band. The atom was also dropped on any of the usual sites that those lacked in r²SCAN+rVV10 itself. The path is the lowest over all those hops, which may be joined through copies by symmetry. Hops that looked far lower than the highest weren't climbed. No path was tried on which the atom stays behind in place of one of the sheet's, so a lower route may exist. The landings and the path were chosen on the coarser k-mesh. In choosing the deepest minimum, one more within 0.15 eV of the lowest was also compared on the finer one.", "lab_check": "The barriers are unchecked, as we found no measured one for a metal's passage through a known opening. Against related measurements, mostly on supported sheets or bulk crystals, r²SCAN+rVV10 missed two of our marks. Taking a top under the free atom's energy plus 0.3 eV as passable, it gave 4 of 5 reported outcomes (3 of them inferred with DFT's help), but not the only one that was blocked, Au at bilayer silica. For K on graphene it gave a binding 46% (0.46 eV) stronger, and a height just over 7% lower, than those on graphite, against marks of 25% and 7%. It met our marks on 6 bond lengths in graphene's holes (1.2% off on average; 4 are EXAFS fits of N-doped carbon powders) and on adatoms' sites and magnetism (5 of 6 right, but not Co's site).", "known_errors": "The search can miss a lower path or minimum. A second one, with other random starts and twice the effort, moved 5 of 58 random cases' barriers by over 0.1 eV: one down by 0.4 eV (53%), and four up by 8 to 14%. Another learned potential led DFT to a barrier over 0.1 eV lower in 2 of 27 (by 4 to 5%), and to such a deeper minimum in 1 of 28 (by 7% of its binding). Cells about twice as large moved 10 barriers by 0.05 eV on average (1.5% of their mean, but 45% of the smallest), and their binding energies by up to 7%, though the cases that depend most on the k-mesh weren't among them. In 4 cases VASP, on the same structures, differed by up to 0.02 eV in the barrier (at most 8%) and up to 0.13 eV in the binding energy (29% of that one).", "definitions": "A minimum counts if the guest has pulled none of the sheet's atoms from its place, or else only where no other was found. A landing is the lowest such one that an atom dropped from that side relaxed into, which can lie within the sheet, or at which the proposed paths stopped at over 2.3 Å from the middle on that side, if the way from there has the same top. A barrier is the path's top over that landing, so it leaves out the energy to get away again afterwards. The binding energy is the free atom's and the empty sheet's, less that of the deepest minimum that counts, which needn't lie on the path. A height is over the sheet's middle plane, as that lies about the atom. The solid metal is fcc Ca.", "empty_sheet": {"cell": "Mo21Te42", "unstrained_lattice_constant_A": 3.54, "faces_are_alike": true, "widest_straight_channel_radius_to_the_nuclei_A": 2.04, "cell_moment_muB": {"r²SCAN+rVV10": 0.0, "HSE06+rVV10": 0.0, "rev-vdW-DF2": 0.0, "RPBE": 0.0}, "highest_filled_and_lowest_empty_level_from_the_upper_vacuum_eV": {"r²SCAN+rVV10": [-5.07, -3.9], "HSE06+rVV10": [-5.31, -3.77]}}, "free_atom_moment_muB": {"r²SCAN+rVV10": 0.0, "HSE06+rVV10": 0.0, "rev-vdW-DF2": 0.0, "RPBE": 0.0}, "outcome": "In r²SCAN+rVV10 the cell's moment is 2 μB at the upper landing and 0 at the top, so the barrier assumes that the spin changes freely on the way.", "energies": {"barrier_from_above_eV": {"r²SCAN+rVV10": 1.9, "HSE06+rVV10": 1.65, "rev-vdW-DF2": 2.0, "RPBE": 2.07}, "binding_energy_eV": {"r²SCAN+rVV10": 1.39, "HSE06+rVV10": 1.39, "rev-vdW-DF2": 0.95, "RPBE": 0.46}, "top_over_the_free_atom_eV": {"r²SCAN+rVV10": 0.51, "HSE06+rVV10": 0.26, "rev-vdW-DF2": 1.04, "RPBE": 1.61}, "deepest_minimum_over_the_solid_metal_eV": {"r²SCAN+rVV10": 0.84}, "top_over_the_solid_metal_eV": {"r²SCAN+rVV10": 2.74}}, "agreement": {"barrier_from_above": "The 4 functionals span 0.42 eV (22% of r²SCAN+rVV10's value), and agree on the sign.", "binding_energy": "The 4 functionals span 0.93 eV (67% of r²SCAN+rVV10's value), and agree on the sign.", "top_over_the_free_atom": "The 4 functionals span 1.35 eV (265% of r²SCAN+rVV10's value), and agree on the sign."}, "rates": {"about": "log₁₀ of the passages a second of an atom at the upper landing, by Arrhenius's law with an assumed, and not calculated, attempt frequency of 10¹³ per second. It leaves out getting away on the far side, and the atom's leaving by easier ways.", "at_100_C": {"r²SCAN+rVV10": -12.7, "HSE06+rVV10": -9.3, "rev-vdW-DF2": -14.0, "RPBE": -15.0, "spread_in_decades": 5.7}, "at_400_C": {"r²SCAN+rVV10": -1.2, "HSE06+rVV10": 0.6, "rev-vdW-DF2": -2.0, "RPBE": -2.5, "spread_in_decades": 3.1}}, "landing_from_above": {"height_A": 3.91, "nearest_neighbours_A": {"Te": [3.02, 3.06, 3.06]}, "guest_hirshfeld_moment_muB": 0.47, "guest_bader_charge_e": 1.14, "largest_move_of_a_sheet_atom_A": 0.18, "cell_moment_muB": {"r²SCAN+rVV10": 2.0, "HSE06+rVV10": 2.0, "rev-vdW-DF2": 2.0, "RPBE": 2.0}, "highest_filled_and_lowest_empty_level_from_the_upper_vacuum_eV": {"r²SCAN+rVV10": [-3.65, -3.4], "HSE06+rVV10": [-3.74, -3.29]}}, "top_of_the_path": {"height_A": 1.31, "nearest_neighbours_A": {"Te": [2.69, 2.85, 2.94, 2.97], "Mo": [2.98, 3.33, 3.48]}, "guest_hirshfeld_moment_muB": 0.07, "guest_bader_charge_e": 1.3, "sheet_bonds_opened": ["Mo–Te from 2.72 to 5.64 Å", "Mo–Te from 2.72 to 3.77 Å"], "sheet_bonds_made": ["Mo–Mo from 3.54 to 2.61 Å", "Mo–Mo from 3.54 to 2.62 Å", "Mo–Te from 4.46 to 2.84 Å", "Mo–Te from 4.46 to 2.88 Å"], "largest_move_of_a_sheet_atom_A": 1.71, "cell_moment_muB": {"r²SCAN+rVV10": 0.0, "HSE06+rVV10": 0.0, "rev-vdW-DF2": 0.0, "RPBE": 0.0}, "highest_filled_and_lowest_empty_level_from_the_upper_vacuum_eV": {"r²SCAN+rVV10": [-4.67, -4.14], "HSE06+rVV10": [-4.95, -4.09]}, "energy_of_bending_the_sheet_alone_eV": 4.74}, "path": {"about": "From above to below, in r²SCAN+rVV10, without the finer mesh. Energies count from the landing from above, and the images' include the smearing's entropy.", "steps": [{"minimum_eV": 0.0, "height_A": 3.91, "nearest_neighbours_A": {"Te": [3.02, 3.06, 3.06]}}, {"hop": "climbed", "top_eV": 1.3, "images_height_A": [3.91, 3.68, 3.66, 3.62, 3.6], "images_eV": [0.0, 0.05, 0.77, 1.3, 0.98], "images_cell_moment_muB": [2.0, 2.0, 2.0, 2.0, 0.0]}, {"minimum_eV": 0.98, "height_A": 3.6, "nearest_neighbours_A": {"Te": [2.91, 2.92, 2.92]}}, {"hop": "climbed", "top_eV": 1.86, "images_height_A": [3.6, 3.29, 2.56, 1.8, 1.31, 0.78, 0.23, -0.0], "images_eV": [0.98, 1.2, 1.7, 1.8, 1.86, 1.66, 1.24, 1.16], "images_cell_moment_muB": [0.0, 0.0, 0.0, 0.0, 0.0, 0.0, 0.0, 0.0]}, {"minimum_eV": 1.16, "height_A": -0.0, "nearest_neighbours_A": {"Mo": [2.66, 3.08, 3.32], "Te": [2.8, 2.8, 3.1, 3.1, 3.29, 3.29]}}, {"hop": "a copy of another by symmetry", "top_eV": 1.86, "images_height_A": [0.0, -0.23, -0.78, -1.31, -1.8, -2.56, -3.29, -3.6], "images_eV": [1.16, 1.24, 1.66, 1.86, 1.8, 1.7, 1.2, 0.98], "images_cell_moment_muB": [0.0, 0.0, 0.0, 0.0, 0.0, 0.0, 0.0, 0.0]}, {"minimum_eV": 0.98, "height_A": -3.6, "nearest_neighbours_A": {"Te": [2.91, 2.92, 2.92]}}, {"hop": "a copy of another by symmetry", "top_eV": 1.3, "images_height_A": [-3.6, -3.62, -3.66, -3.68, -3.91], "images_eV": [0.98, 1.3, 0.77, 0.05, 0.0], "images_cell_moment_muB": [0.0, 2.0, 2.0, 2.0, 2.0]}, {"minimum_eV": 0.0, "height_A": -3.91, "nearest_neighbours_A": {"Te": [3.02, 3.06, 3.06]}}]}, "structures": {"about": "Cartesian positions in Å, from r²SCAN+rVV10, of the guest and of 24 of the sheet's atoms about its way.", "cell": [[15.928, 3.065, 0.0], [-10.619, 12.261, 0.0], [0.0, 0.0, 18.0]], "empty": ["Mo 0.00 2.04 0.00", "Te 1.77 1.02 1.80", "Te 1.77 1.02 -1.80", "Te 0.00 4.09 1.80", "Te 0.00 4.09 -1.80", "Mo 5.31 -1.02 0.00", "Mo 3.54 2.04 0.00", "Te -1.77 -5.11 1.80", "Te -1.77 -5.11 -1.80", "Te -3.54 -2.04 1.80", "Te -3.54 -2.04 -1.80", "Mo 0.00 -4.09 0.00", "Te 1.77 -5.11 1.80", "Te 1.77 -5.11 -1.80", "Mo -1.77 -1.02 0.00", "Te 0.00 -2.04 1.80", "Te 0.00 -2.04 -1.80", "Mo -3.54 2.04 0.00", "Te -1.77 1.02 1.80", "Te -1.77 1.02 -1.80", "Mo 3.54 -4.09 0.00", "Mo 1.77 -1.02 0.00", "Te 3.54 -2.04 1.80", "Te 3.54 -2.04 -1.80"], "landing_from_above": ["Ca 1.78 -0.89 3.94", "Mo -0.18 2.03 0.00", "Te 1.77 1.15 1.72", "Te 1.77 1.06 -1.70", "Te -0.02 4.11 1.78", "Te 0.00 4.09 -1.79", "Mo 5.35 -0.99 0.01", "Mo 3.72 2.03 0.00", "Te -1.77 -5.12 1.79", "Te -1.75 -5.10 -1.80", "Te -3.56 -2.05 1.79", "Te -3.53 -2.04 -1.80", "Mo 0.02 -4.11 0.01", "Te 1.77 -5.14 1.81", "Te 1.77 -5.11 -1.80", "Mo -1.80 -0.98 0.01", "Te -0.05 -2.06 1.79", "Te 0.02 -2.02 -1.75", "Mo -3.56 2.01 0.00", "Te -1.84 1.02 1.86", "Te -1.83 1.00 -1.84", "Mo 3.53 -4.11 0.01", "Mo 1.77 -1.03 0.06", "Te 3.60 -2.07 1.79", "Te 3.53 -2.02 -1.75"], "top_of_the_path": ["Ca 1.03 -1.25 1.59", "Mo -0.04 2.24 0.02", "Te 1.89 1.46 1.79", "Te 1.72 1.21 -1.83", "Te 0.00 4.22 1.82", "Te -0.04 4.11 -1.90", "Mo 5.61 -1.24 -0.11", "Mo 3.53 2.47 -0.14", "Te -2.01 -5.40 1.90", "Te -1.77 -5.07 -1.73", "Te -3.93 -2.13 1.92", "Te -3.55 -2.08 -1.74", "Mo -0.21 -4.23 0.30", "Te 1.81 -5.13 1.88", "Te 1.67 -5.00 -1.63", "Mo -2.03 -1.19 0.29", "Te -0.98 -2.66 2.71", "Te 0.13 -1.98 -1.14", "Mo -3.54 2.00 0.04", "Te -1.74 1.02 1.88", "Te -1.75 0.85 -1.61", "Mo 3.68 -4.23 0.04", "Mo 3.24 -0.14 -0.07", "Te 3.82 -2.14 1.79", "Te 3.65 -2.17 -1.81"]}, "run_times": ["relaxation with r²SCAN+rVV10 in our DFT code (3 atoms): 9 s on 8 vCPUs (AMD EPYC).", "starting structures, relaxed by the learned potential PET-MAD-S 1.6 (63 atoms): 33 s on 4 vCPUs (AMD EPYC).", "r²SCAN+rVV10 relaxations in our DFT code, with searches for lower electronic states, 8 runs (63 to 64 atoms): 117 to 1,980 s each on 16 vCPUs (AMD EPYC, Intel Xeon).", "a search for resting places and paths, by the learned potential PET-MAD-S 1.6 (64 atoms): 862 s on 8 vCPUs (Intel Xeon).", "r²SCAN+rVV10 climbing elastic band in our DFT code, with a search for lower electronic states at its top, 2 runs (64 atoms): 2,056 to 2,942 s each on 16 vCPUs (AMD EPYC, Intel Xeon).", "single points in our DFT code, with searches for lower electronic states, by r²SCAN+rVV10, rev-vdW-DF2, RPBE, 5 runs (1 to 64 atoms): 50 to 1,565 s each on 16 vCPUs (AMD EPYC, AMD EPYC 9755, Intel Xeon).", "HSE06+rVV10 single point in our DFT code, started from r²SCAN+rVV10's, with searches for lower electronic states, 3 runs (1 to 64 atoms): 21 to 81 s each on one H100.", "single points in our DFT code, with searches for lower electronic states, by r²SCAN+rVV10 (63 atoms): 347 s on 16 vCPUs (Intel Xeon).", "HSE06+rVV10 single point in our DFT code, started from r²SCAN+rVV10's, with searches for lower electronic states (63 atoms): 39 s on one H200.", "r²SCAN+rVV10 relaxation of the solid metal in our DFT code (1 atoms): 23 s on 8 vCPUs (AMD EPYC)."]}